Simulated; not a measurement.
{"formula": "ScIrF6", "space_group": "R-3", "property": "Seebeck coefficient against doping and temperature", "of": {"carriers": "holes"}, "method": {"name": "Boltzmann equation at a constant relaxation time, on r²SCAN's bands with spin–orbit coupling", "program": "The DFT code and BoltzTraP2 26.3.1", "known_error": "In our only tests with gaps over 1 eV in r²SCAN, on three oxides and TiCoSb, whose gaps reach 2.2 eV, it fell short of all 14 measured coefficients, typically by a third."}, "notes": ["BoltzTraP2 interpolated the bands from 304 k-points that symmetry leaves distinct, and misses further points near the edges by about 1 meV.", "Each mass is that of one parabolic band with as many holes and the same conductivity or Seebeck coefficient.", "The values without an axis are for grains of all orientations side by side.", "While one sign of carrier conducts, the coefficient depends on how the relaxation time changes with energy, and not on its length. The second set of values has scattering in proportion to the density of states, which in doped crystals missed measurements by more, nearly always falling short, and sometimes had the wrong sign.", "Doping only moves the Fermi level in the static crystal's bands, which is crude at 10²¹ per cm³. Phonon drag and polarons are left out, and whether the crystal can be so doped or so heated isn't calculated.", "The remaining notes are on the crystal's structure and ground state.", "In our tests on compounds of Rh, Ir, Pd, Pt or Au with oxygen or a halogen, the gap in r²SCAN was typically 30 to 50% narrower than HSE06's, which may itself be too wide.", "With spin–orbit coupling a gap in r²SCAN is usually too narrow, so it needn't be nearer the real one than the gap without."], "caution": "Some of these results are doubtful; see the notes after them.", "values": {"net_doping_per_cm3": [1e+18, 1e+19, 1e+20, 1e+21], "seebeck_coefficient_microvolt_per_K": {"300 K": [752, 553, 358, 178], "600 K": [823, 624, 426, 228], "900 K": [839, 640, 442, 241]}, "seebeck_coefficient_with_scattering_by_density_of_states_microvolt_per_K": {"300 K": [663, 465, 269, 90], "600 K": [778, 580, 382, 190], "900 K": [821, 623, 424, 227]}, "seebeck_coefficient_by_axis_microvolt_per_K": {"a": {"300 K": [755, 557, 361, 182], "600 K": [825, 627, 428, 230], "900 K": [840, 642, 443, 242]}, "c": {"300 K": [749, 550, 354, 174], "600 K": [821, 622, 424, 226], "900 K": [837, 639, 440, 240]}}, "conductivity_over_relaxation_time_1e18_per_ohm_m_s": {"300 K": [0.0028, 0.028, 0.27, 2.2], "600 K": [0.0013, 0.013, 0.13, 1.2], "900 K": [0.00088, 0.0088, 0.088, 0.82]}, "conductivity_over_relaxation_time_by_axis_1e18_per_ohm_m_s": {"a": {"300 K": [0.0019, 0.019, 0.19, 1.6], "600 K": [0.00093, 0.0093, 0.093, 0.85], "900 K": [0.00063, 0.0063, 0.062, 0.58]}, "c": {"300 K": [0.0045, 0.045, 0.44, 3.6], "600 K": [0.0021, 0.021, 0.21, 1.9], "900 K": [0.0014, 0.014, 0.14, 1.3]}}, "fermi_level_below_the_valence_band_top_eV": {"300 K": [-0.16, -0.1, -0.04, 0.02], "600 K": [-0.41, -0.29, -0.17, -0.04], "900 K": [-0.66, -0.48, -0.3, -0.11]}, "conductivity_mass_in_electron_masses": {"300 K": [10, 10, 10, 13], "600 K": [21, 21, 21, 23], "900 K": [32, 32, 32, 34]}, "seebeck_mass_in_electron_masses": {"300 K": [7.4, 7.4, 7.5, 7.9], "600 K": [6.4, 6.4, 6.4, 6.1], "900 K": [4.8, 4.8, 4.8, 4.5]}, "highest_power_factor_over_relaxation_time_1e10_W_per_m_K2_s": {"300 K": 7.1, "600 K": 6.3, "900 K": 4.8}, "doping_at_that_power_factor_per_cm3": {"300 K": 1e+21, "600 K": 1e+21, "900 K": 1e+21}, "seebeck_coefficient_at_that_power_factor_microvolt_per_K": {"300 K": 178, "600 K": 228, "900 K": 241}, "gap_of_these_bands_eV": 2.21}, "structure": {"cell": {"a": 5.144, "c": 14.101}, "sites": [["Sc", "3a", 0, 0, 0], ["Ir", "3b", 0, 0, 0.5], ["F", "18f", 0.0029, 0.3694, 0.2502]], "relaxed_in": "r²SCAN", "starting_structure": "a calculated one from the Alexandria database"}, "ground_state": {"method": "r²SCAN", "program": "dft", "energy_above_hull_meV_per_atom": 20, "magnetic_order": "none"}, "notes_on_the_results": {"notes": ["The holes are so heavy that they may hop rather than move in bands, which the calculation assumes.", "The bands have a gap of 2.21 eV, against a gap of 2.58 eV without spin–orbit coupling.", "Within 0.3 eV of their top, the valence bands have maxima at the zone-boundary point k = (0, 0, 1.5) (one valley). Here k is in the reciprocal axes of the conventional cell. Valleys with a barrier of under 15 meV between them count as one.", "The highest power factor is sought among the dopings of 10¹⁷ to 10²¹ per cm³ that give the coefficient the carriers' own sign, and leave the Fermi level within 0.5 eV of the gap. At 300, 600 and 900 K it is still rising at one of those limits."]}, "run_times": {"this_property": ["r²SCAN+SOC single point with band energies, 3 runs (8 atoms, 98 k-points): from 8 s (bands at 26 k-points) to 10 s (bands at 258 k-points) on 16 vCPUs, summing to 27 s.", "BoltzTraP2, band interpolation and Boltzmann transport (8 atoms, 5 bands, 304 irreducible k-points): 10 s on 4 vCPUs (AMD EPYC).", "BoltzTraP2, band interpolation and search for valleys (8 atoms, 5 bands, 304 irreducible k-points): 6 s on 4 vCPUs (AMD EPYC).", "Together these used 8.3 vCPU-minutes."]}}